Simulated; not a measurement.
{"formula": "InAlCrF6", "space_group": "C2", "property": "surface energy and band edges", "of": {"face": "(0 0 1)", "termination": "half a plane of In, with F at 1.81 Å beneath it as cut"}, "method": {"name": "r²SCAN+U (U = 1 eV on Cr) on a slab", "program": "dft"}, "notes": ["The cut leaves half of one plane on each side, and a face that ends in a whole plane can have very different values.", "The cut breaks 12.2 In–F (2.58 to 2.89 Å) bonds per nm², for the two new faces together.", "The slab is bare and stoichiometric. A learned potential (PET-OMat) chose its cut and starting positions, from which r²SCAN+U relaxed it.", "The remaining notes are on the crystal's structure and ground state.", "In our tests on five chlorides and bromides, the gap in r²SCAN with a U was up to 1.5 eV too narrow. We have tested no fluoride, whose gap may be several eV too narrow.", "r²SCAN+U can choose the wrong magnetic order, or give one to a crystal that really has none."], "caution": "Some of these results are doubtful; see the notes after them.", "values": {"surface_energy_J_per_m2": null, "ionisation_energy_eV": null, "electron_affinity_eV": null}, "structure": {"cell": {"a": 5.537, "b": 8.86, "c": 5.88, "beta": 91.19}, "sites": [["In", "2a", 0, 0, 0], ["Al", "2b", 0, 0.3226, 0.5], ["Cr", "2b", 0, 0.6607, 0.5], ["F", "4c", 0.1165, 0.4801, 0.6758], ["F", "4c", 0.1304, 0.189, 0.6928], ["F", "4c", 0.2144, 0.816, 0.6516]], "relaxed_in": "r²SCAN+U (U = 1 eV on Cr)", "starting_structure": "a calculated one from the Alexandria database", "slab": {"atoms": 36, "thickness_A": 11.8, "surface_cell": {"a": 5.54, "b": 8.86, "gamma": 90.0}}}, "ground_state": {"method": "r²SCAN+U", "program": "dft", "energy_above_hull_meV_per_atom": 105, "magnetic_order": "ferromagnetic", "kind_of_order_is_decided_in_this_method": false}, "notes_on_the_results": {"notes": ["More than 3.5 Å below the face, neighbouring atoms move 0.6 Å against each other as the slab relaxes, so it may no longer be a piece of this crystal. So its figures are unreliable, and none is given as a value.", "In the slab, the orbitals that have a U started from the crystal's own filling. The free atoms were slightly shaken. Some or all of the outer Cr ions ended in another filling than the crystal's. The outer ions' other fillings weren't searched, and one may lie lower.", "The remaining notes are on the crystal's structure and ground state.", "The magnetic order is undecided, since the lowest states are too close to rank with confidence.", "The gap depends on the order: in r²SCAN+U and on the same k-points, another state, with opposed spins and no net moment, has a gap that is 0.07 eV wider."], "on_the_method": {"known_error": "None applies, since it gives no value."}}, "run_times": {"this_property": ["The learned potential PET-OMat, first guess at the structure, which DFT may not use (9 atoms): 8 s on 4 vCPUs (Intel Xeon).", "The learned potential PET-OMat, screening and relaxations of candidate slabs, 5 runs (at most 96 atoms): from 74 s (1 face) to 6.4 min (14 faces) on 16 vCPUs (AMD EPYC), summing to 13 min.", "r²SCAN+U relaxation in a fixed cell, 4 runs (spin-polarised): from 18 s (9 atoms, 108 k-points, 5 steps) to 2.3 min (54 atoms, 6 k-points, cell with vacuum, 14 steps) on 16 vCPUs (AMD EPYC), summing to 3.9 min.", "r²SCAN+U single point, 20 runs (spin-polarised): from 17 s (18 atoms, 60 k-points) to 14 min (90 atoms, 44 k-points, cell with vacuum) on 16 vCPUs, summing to 69 min.", "r²SCAN+U single point, 4 runs (9 atoms, spin-polarised): from 22 s (108 k-points) to 25 s (84 k-points) on 4 vCPUs (Intel Xeon), summing to 96 s.", "r²SCAN+U single point with band energies (9 atoms, 48 k-points, bands at 1 k-point, spin-polarised): 9 s on 4 vCPUs (AMD EPYC).", "HSE06 single point with band energies (9 atoms, 48 k-points, bands at 2 k-points, spin-polarised): 36 s on 16 vCPUs (Intel Xeon).", "Together these used 23 vCPU-hours.", "These runs were for 7 cuts of its faces together."]}}